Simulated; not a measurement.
{"formula": "DyWC2", "space_group": "Pnma", "property": "orbital make-up of the electronic states", "method": {"name": "r²SCAN, with Löwdin's projections of the states", "program": "our DFT code", "known_error": "In our tests on 61 crystals, our DFT code and VASP agreed within 0.05 eV on a centre and 1 point on a share nine times in ten, but another choice of orbitals often changes a share by 10 to 60% of itself, and typically moves a centre by 0.1 eV, or by 0.3 for an early metal's d and 0.7 for a metal's p."}, "notes": ["Our DFT code projects the states on free atoms' orbitals, made orthogonal by Löwdin's method, and our own script averages over energy, so counts and shares are approximate.", "A shell's centre is the mean energy of the middle 80% of its filled states, over all its element's atoms, and its marks are the means around their 10% and 90% points. Its count includes its share of the bonds, so a formally empty shell has one too.", "Energies are from the Fermi level, and states are counted down to −17 eV. A shell may have gaps between its marks, so its centre is a mean and needn't be a level. Weight in a distant band can pull a mark far out, and the centre too.", "Densities of states are of both spins, and are converged to about 5%, except beside narrow peaks and in dips. Those at the Fermi level are averaged over about 0.1 eV, so beside a steep edge they take in its tail.", "The rest of the states lies in shells that aren't named, such as most elements' outer s, or in no orbital, as between the atoms. Most metals' empty p shells aren't projected on, so their neighbours' counts and shares take in part of that weight.", "The d shell of Dy is wide enough to take in part of the neighbours' states, so its weight in the filled states and at the Fermi level can be too high.", "These states are calculated without spin–orbit coupling, which would split W 5d.", "The remaining notes are on the crystal's structure and ground state.", "Dy is calculated as trivalent, with its 4f electrons held in the core, so their moment and levels are left out. Its PAW file is pslibrary's, regenerated with an added f projector that was set by agreement with VASP.", "The ground state's values with spin–orbit coupling are our DFT code's without it, plus the changes that VASP finds in r²SCAN, since our DFT code can't add it with our PAW files that hold 4f electrons in the core."], "structure": {"cell": {"a": 5.713, "b": 3.372, "c": 10.765}, "sites": [["Dy", "4c", 0.0865, 0.25, 0.1372], ["W", "4c", 0.4027, 0.25, 0.8889], ["C", "4c", 0.1593, 0.25, 0.7528], ["C", "4c", 0.2214, 0.25, 0.483]], "relaxed_in": "r²SCAN", "starting_structure": "a calculated one from the Materials Project"}, "values": {"filled_shells": {"Dy 5d": {"electrons_per_atom": 2.1, "centre_eV": null, "lower_mark_eV": null, "upper_mark_eV": -0.8}, "W 5d": {"electrons_per_atom": 4.5, "centre_eV": null, "lower_mark_eV": null, "upper_mark_eV": -1.2}, "C 2p": {"electrons_per_atom": 3.2, "centre_eV": -3.64, "lower_mark_eV": -5.7, "upper_mark_eV": -1.4}}, "states_at_the_fermi_level_per_eV_per_atom": 0.28, "mean_states_per_eV_per_atom_in_ranges_from_the_fermi_level": {"−1.5 to 0 eV": 0.28, "−0.3 to 0 eV": 0.26, "0 to 0.3 eV": 0.35, "0 to 1.5 eV": 0.28}, "shares_at_the_fermi_level_percent": {"W 5d": 43, "C 2p": 28, "Dy 5d": 25, "the rest": 4}, "states_at_the_fermi_level_per_eV_per_atom_of_its_element": {"Dy 5d": 0.27, "W 5d": 0.48, "C 2p": 0.15}}, "ground_state": {"method": "r²SCAN", "program": "our DFT code", "energy_above_hull_meV_per_atom": 1, "magnetic_order_without_4f_moments": "none"}, "notes_on_the_results": {"notes": ["Part of Dy 5d lies far down, among the s bands, which pull its lower mark down to −11.1 eV, and can pull its centre too, which comes out at −4.13 eV, so neither is given as a value.", "Part of W 5d lies far down, among the s bands, which pull its lower mark down to −9.3 eV, and can pull its centre too, which comes out at −4.23 eV, so neither is given as a value.", "Within 1.5 eV of the Fermi level the density of states, per eV and atom and averaged over about 0.1 eV, is highest (0.46) at +1.45 eV. Within 1.5 eV of the Fermi level it is lowest (0.14) at +0.85 eV."]}, "run_times": {"this_property": ["Our DFT code, r²SCAN single point with density of states (16 atoms, 264 k-points, 1,368-point k-mesh for the density of states): 33 s on 16 vCPUs (AMD EPYC)."]}}